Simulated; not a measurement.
{"formula": "Ni2TiAl", "space_group": "Fm-3m", "property": "relaxed structure and ground state", "method": {"name": "optB88-vdW", "program": "VASP 6.6.1", "in_general": "The crystal is relaxed with density functional theory in VASP, a plane-wave PAW code, using optB88-vdW, a nonlocal van der Waals functional, with spin. DFT starts from a learned potential's guess (PET-MAD or PET-OMat) where that lies near the starting structure, and from the starting structure too where the guess goes far. A few collinear magnetic orders are tried wherever a moment survives, and the relaxation keeps the starting symmetry unless such an order lowers it. All this is at 0 K, for perfectly ordered crystals, without zero-point energy, spin–orbit coupling or a Hubbard U. VASP gives the energies, forces and stresses, and our own optimiser moves the atoms and the cell, with the stress corrected for the finite cutoff."}, "structure": {"cell": {"a": 5.885}, "sites": [["Ni", "8c", 0.25, 0.25, 0.25], ["Ti", "4a", 0, 0, 0], ["Al", "4b", 0.5, 0.5, 0.5]], "relaxed_in": "optB88-vdW", "starting_structure": "a calculated one from the Materials Project", "before_relaxation": {"space_group": "Fm-3m", "cell": {"a": 5.845}, "sites": [["Ni", "8c", 0.25, 0.25, 0.25], ["Ti", "4a", 0, 0, 0], ["Al", "4b", 0.5, 0.5, 0.5]]}}, "values": {"volume_Å3_per_atom": 12.74, "density_g_per_cm3": 6.27, "formation_energy_eV_per_atom": -0.642, "band_gap_eV": 0.0, "magnetic_order": "none"}, "notes_on_the_results": {"notes": ["Relaxed Ni₂TiAl: space group Fm-3m, 4 atoms in the primitive cell, 12.74 Å³ per atom, 6.27 g/cm³", "Neighbours: Ni has 4 Ti at 2.55 Å, 4 Al at 2.55 Å and 6 Ni at 2.94 Å. Ti has 8 Ni at 2.55 Å and 6 Al at 2.94 Å. Al has 8 Ni at 2.55 Å and 6 Ti at 2.94 Å.", "Formation energy: −0.642 eV per atom, from ferromagnetic fcc Ni (space group Fm-3m), hcp Ti (space group P6_3/mmc) and fcc Al (space group Fm-3m).", "Magnetism: no moments. No lower state came from starting with parallel or opposed spins.", "Band gap (optB88-vdW): none, so it is a metal. The density of states at the Fermi level, averaged over about 0.1 eV, is 0.91 per eV per atom."]}, "run_times": {"this_calculation": ["VASP, optB88-vdW single point, 15 runs (light settings): from 27 s (4 atoms, 8×8×8 k-mesh, spin-polarised) to 4.2 min (8 atoms, 256 k-points, spin-polarised) on 16 vCPUs, summing to 22 min.", "The learned potential PET-OMat, finite-difference Hessian to precondition DFT's relaxation, 2 runs (4 atoms): 9 s each on 4 vCPUs (Intel Xeon).", "VASP, optB88-vdW relaxation, 2 runs (4 atoms): 69 s (7×7×7 k-mesh, 3 steps) and 2.3 min (13×13×13 k-mesh, 4 steps) on 16 vCPUs.", "VASP, optB88-vdW single point with band energies (4 atoms, 1,024 k-points, bands at 96 k-points): 39 s on 16 vCPUs (Intel Xeon).", "Together these used 6.9 vCPU-hours."]}}